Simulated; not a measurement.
{"formula": "CaLa2ZrO6", "space_group": "R3", "property": "spin–orbit splittings at the band edges", "method": {"name": "r²SCAN with spin–orbit coupling", "program": "dft", "known_error": "In our tests on 11 semiconductors with no atom heavier than tellurium, r²SCAN's split-off energies were typically 5% under the measured ones (in Carrier and Wei, arXiv:cond-mat/0403409), while its gaps are usually too narrow, and its spin splittings have had only one test against measurement (Sakano et al., arXiv:1205.3005)."}, "notes": ["The bands, and so the gap, were made self-consistent with spin–orbit coupling, with no atom moved.", "Coordinates of k are in the reciprocal axes of the conventional cell.", "The remaining notes are on the crystal's structure and ground state.", "The gap in r²SCAN is typically 20 to 30% too narrow, by our tests."], "values": {"r²SCAN_gap_without_the_coupling_eV": 4.96, "r²SCAN_gap_with_the_coupling_eV": 4.95, "valence_top_at": "near k = (0.5, −0.42, 0.42)", "conduction_bottom_at": "near k = (0.54, −0.14, 0.62)", "valence_spin_splitting_meV": 19, "conduction_spin_splitting_meV": 23, "conduction_spin_splitting_coefficient_α_eV_Å": 0.1}, "structure": {"cell": {"a": 5.931, "c": 14.764}, "sites": [["Ca", "3a", 0, 0, 0], ["La", "3a", 0, 0, 0.2303], ["La", "3a", 0, 0, 0.7289], ["Zr", "3a", 0, 0, 0.5032], ["O", "9b", 0.0011, 0.3946, 0.7703], ["O", "9b", 0.0302, 0.7411, 0.5982]], "relaxed_in": "r²SCAN", "starting_structure": "a calculated one from the Alexandria database"}, "ground_state": {"method": "r²SCAN", "program": "dft", "energy_above_hull_meV_per_atom": 23, "magnetic_order": "none"}, "notes_on_the_results": {"notes": ["Without the coupling, neither edge is a threefold level that lies clear of the other bands, so no split-off energy is given.", "Spins at the valence edge: the band's two branches lie 19 meV apart. The edge is a valley away from the k-points at which time reversal makes them meet, so it has no linear coefficient. Of such points the band comes nearest to the edge at the zone-boundary point k = (0, 0.5, 1), 22 meV lower, near which its branches part by 2αk, with α of 0.12 eV Å roughly along [1 0 0], under 0.05 roughly along [1 2 0], and next to nothing at right angles to both.", "Spins at the conduction edge: the band's two branches lie 23 meV apart. The edge lies 0.165 Å⁻¹ from the zone-boundary point k = (0.5, 0, 0.5), where time reversal makes them meet, and 11 meV lower than the band there. Near that point they part by 2αk, with a linear coefficient α of 0.10 eV Å roughly along [2 3 −1], under 0.05 along [0 3 2], and next to nothing at right angles to both. The spins keep mostly to one axis, roughly along [3 2 0]. Their component along it makes up 91% of their squared length, with each direction of k weighted by its splitting squared. The points that are equivalent to it, or nearly, have other axes, and over them all the share is 48%. Rashba's pattern makes up 16% of the spins' squared length, with the same weights."]}, "run_times": {"this_property": ["r²SCAN+SOC single point with band energies (10 atoms, 4×4×4 k-mesh, with a search for the band edges over many further k-points): 32 s on 16 vCPUs (Intel Xeon)."]}}